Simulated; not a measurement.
{"formula": "SrCa(SO4)2", "space_group": "P-3m1", "property": "elastic stiffness", "method": {"name": "r²SCAN, from the stresses under strains of about 1% with the atoms relaxed, at 0 K", "program": "dft", "known_error": "In our tests of r²SCAN on semiconductors and insulators without moments, the bulk modulus was typically 6% from the measured one (167 crystals), and the shear modulus 4%, mostly too high (57)."}, "notes": ["The constants are the independent ones, in Voigt's notation, with x along a and y in the plane of a and b.", "The first three moduli are a polycrystal's, as Hill's means of Reuss's and Voigt's bounds, and they give the sound speeds and the Debye temperature. The hydrostatic bulk modulus is a single crystal's, in the limit of zero pressure. The minimum conductivity is Cahill's estimate of what vibrations alone would carry in the same solid fully disordered, at high temperature, and isn't the crystal's.", "An elastically stable crystal can still have unstable vibrations.", "The remaining notes are on the crystal's structure and ground state.", "The gap in r²SCAN is typically 20 to 30% too narrow, by our tests."], "caution": "Some of these results are doubtful; see the notes after them.", "structure": {"cell": {"a": 5.276, "c": 7.378}, "sites": [["Sr", "1a", 0, 0, 0], ["Ca", "1b", 0, 0, 0.5], ["S", "2d", "1/3", "2/3", 0.2139], ["O", "2d", "1/3", "2/3", 0.0147], ["O", "6i", 0.1807, 0.8193, 0.2812]], "relaxed_in": "r²SCAN", "starting_structure": "a calculated one from the Alexandria database"}, "values": {"bulk_modulus_GPa": 64.0, "shear_modulus_GPa": 26.5, "young_modulus_GPa": 69.9, "poisson_ratio": 0.32, "elastically_stable": true, "elastic_constants_GPa": {"C11": 111, "C12": 54.4, "C13": 40.2, "C33": 90.6, "C44": 34.9, "C14": 18.7}, "density_g_per_cm3": 2.99, "hydrostatic_bulk_modulus_GPa": 63.3, "bulk_modulus_bounds_GPa": [63.3, 64.7], "shear_modulus_bounds_GPa": [21.6, 31.5], "universal_anisotropy_index": 2.3, "bulk_over_shear_modulus": 2.41, "young_moduli_along_x_y_z_GPa": [56.9, 56.9, 71.0], "linear_compressibilities_along_x_y_z_per_TPa": [4.29, 4.29, 7.23], "longitudinal_sound_speed_km_per_s": 5.77, "transverse_sound_speed_km_per_s": 2.98, "mean_sound_speed_km_per_s": 3.34, "debye_temperature_K": 404, "minimum_lattice_thermal_conductivity_W_per_m_K": 1.1}, "ground_state": {"method": "r²SCAN", "program": "dft", "energy_above_hull_meV_per_atom": 48, "magnetic_order": "none"}, "notes_on_the_results": {"notes": ["The crystal is so anisotropic that its polycrystal's shear modulus, and what follows from that, is only a rough guide."]}, "run_times": {"this_property": ["r²SCAN relaxation in a fixed cell for the elastic constants, 4 runs (12 atoms, 144 k-points, 5 steps): 11 to 15 s each on 16 vCPUs (AMD EPYC), summing to 52 s.", "r²SCAN relaxation in a fixed cell for the elastic constants (12 atoms, 144 k-points, 1 step): 8 s on 4 vCPUs (AMD EPYC).", "Together these used 14 vCPU-minutes."]}}